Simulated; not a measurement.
{"material": "Fm-3m TiN(100) on Pmmn Cu₃Al(001)", "family": "joints between two conductors", "design": {"substrate": "Cu3Al", "film": "TiN", "fit": 1}, "method": "One abrupt interface between two stoichiometric slabs in vacuum, at 0 K, with the film strained to the substrate. Indices are on the axes of each space group's standard setting. Each crystal was relaxed beforehand in r²SCAN+rVV10 in VASP. The learned potential PET-MAD ranked its faces and endings, and with D3 chose the arrangement, and but for magnetic metals and some other magnets set the film's thinning and inner displacements and each slab's far face, which DFT holds as they are. r²SCAN+rVV10 in our DFT code (PAW, 480 eV, dipole correction) relaxed up to 6 Å on each side of the interface, and the same atoms of each slab alone, for up to three pairs of endings. The values are those of the pair with the highest work of separation less the cost of its two cuts, which is the potential's less what the bare slabs gain in DFT.", "check_against_measurements": {"summary": "The works were compared with published values for 30 pairs. The 6 pairs of solid elements, whose values rest on estimated surface energies, were 0.27 J/m² off (root mean square), but the 24 of a metal on a carbide, nitride or boride, mostly measured as liquid drops and then raised by 28% (the median by which the solid metals' calculated surface energies exceed their liquids' measured surface tensions), were 1.3 J/m² too high on average, and their differences hardly beat predicting none (1.15 against 1.26 J/m²). The work functions of 41 faces, nearly all of elements, were 0.31 eV off, and 0.11 eV too low on average. Works between other compounds, and the distance, are unchecked. About a fifth of the library was added after this comparison: most of its magnets, ordered alloys and semimetals, every crystal of over 24 atoms, and those with Pr, Nd or a noble gas.", "properties": {"work of separation": {"bar": "missed, with an error in a change of 1.18 J/m², against a bar of 0.45 and 1.44 for predicting no change", "least_change_taken_as_resolved": "1.45 J/m²"}, "contact potential": {"bar": "missed, with an error in a change of 0.41 eV, against a bar of 0.30 and 0.82 for predicting no change", "least_change_taken_as_resolved": "0.45 eV"}}}, "warnings": ["Nothing tests how far the two crystals would react in time, or whether this interface could be grown. Other faces, endings or oxygen contents can give very different values."], "substrate": {"formula": "Cu3Al", "space_group": "Pmmn", "lattice_lengths_A": [4.175, 5.096, 4.498], "face": "(001)", "cells_in_the_ending": 1, "outer_planes_before_relaxing": "Cu₂, CuAl at 0.8 Å, CuAl at 2.3 Å", "on_the_relaxed_bare_face": "each element's outermost atom lies at a depth of 0.0 Å for Cu and 0.6 Å for Al", "bare_work_function_eV": 4.82}, "film": {"formula": "TiN", "space_group": "Fm-3m", "lattice_lengths_A": [4.233, 4.233, 4.233], "face": "(100)", "cells_in_the_ending": 1, "outer_planes_before_relaxing": "TiN, TiN at 2.1 Å", "on_the_relaxed_bare_face": "each element's outermost atom lies at a depth of 0.0 Å for N and 0.2 Å for Ti", "note": "The lattice lengths are the unstrained crystal's, and the bare levels the strained film's.", "bare_work_function_eV": 2.87}, "fit": "7 cells of TiN(100) on 3 of Cu₃Al(001), with [013] along [110], in 63.8 Å² and 156 atoms; the film is strained by +3.4% and −1.6% in the plane and −0.1% along its normal", "values": {"work_of_separation_J_per_m2": 1.66, "shortest_distance_across_A": 2.03, "contact_potential_eV": -1.95}, "standard_errors": {}, "definitions": {"work_of_separation_J_per_m2": "The energy to part the interface into two relaxed slabs, with the film still strained.", "shortest_distance_across_A": "The shortest distance between an atom of the substrate and one of the film.", "contact_potential_eV": "The film's work function less the substrate's, on the bare faces that join."}, "search": ["the learned potential PET-MAD, with D3's dispersion, relaxed 32 placings of 2 pairs of endings, and has a work of separation of 2.02 J/m² for this one", "Cu₃Al ends, before relaxing and in one cell of its face, in Cu₂, CuAl at 0.8 Å, CuAl at 2.3 Å", "TiN ends, before relaxing and in one cell of its face, in TiN, TiN at 2.1 Å"], "other_endings": ["in the same DFT with Cu₃Al ending in CuAl, Cu₂ at 0.8 Å, Cu₂ at 2.2 Å, which ranks 0.08 J/m² behind: contact potential −1.64 eV and work of separation 1.61 J/m², with a bare work function of 4.51 eV for Cu₃Al and N–Al nearest across (its joined cell's furthest atom, of Cu, moved 0.84 Å)"], "bonding": "shortest distance across 2.03 Å (N–Cu, the film's atom first); contacts within 1.17 times their covalent radii and 0.7 Å of both atoms' shortest: N–Cu 7.8 per nm² at 2.03–2.22 Å, Ti–Cu 9.4 per nm² at 2.59–2.92 Å, Ti–Al 4.7 per nm² at 2.98–3.15 Å", "structure": {"cell_A": [[4.175, 5.096, 0.0], [-8.35, 5.096, 0.0], [0.0, 0.0, 38.4]], "symbols": "Cu Cu Cu Al Al Cu Cu Cu Cu Cu Cu Al Al Cu Cu Cu Cu Cu Cu Al Al Cu Cu Cu Cu Cu Cu Al Al Cu Cu Cu Cu Cu Cu Al Al Cu Cu Cu Cu Cu Cu Al Al Cu Cu Cu Cu Cu Cu Al Al Cu Cu Cu Cu Cu Cu Al Al Cu Cu Cu Cu Cu Cu Al Al Cu Cu Cu Ti N Ti N Ti N Ti N Ti N Ti N Ti N Ti N Ti N Ti N Ti N Ti N Ti N Ti N Ti N Ti N Ti N Ti N Ti N Ti N Ti N Ti N Ti N Ti N Ti N Ti N Ti N Ti N Ti N Ti N Ti N Ti N Ti N Ti N Ti N Ti N Ti N Ti N Ti N Ti N Ti N Ti N", "substrate_atoms": 72, "positions_from_the_learned_potential_A": [[-2.09, 6.36, 6.97], [-6.26, 3.83, 6.96], [-4.18, 5.09, 7.57], [-4.18, 7.64, 7.49], [-2.09, 5.1, 9.11], [-2.09, 7.64, 9.12], [-4.18, 6.38, 9.81], [-4.18, 8.91, 9.81], [-2.09, 6.37, 11.29], [-2.09, 8.92, 11.29], [-4.18, 5.1, 12.02], [-4.18, 7.64, 12.04], [-2.09, 5.1, 13.49], [-2.09, 7.64, 13.5], [-4.17, 6.39, 14.21], [-4.17, 8.94, 14.24], [-2.09, 6.38, 15.71], [-2.08, 8.91, 15.71], [-4.17, 5.09, 16.28], [-4.17, 7.71, 16.43], [-1.96, 5.27, 18.0], [-2.08, 7.64, 18.89], [-4.23, 6.31, 18.35], [-4.43, 8.74, 18.74], [-6.26, 6.36, 6.97], [2.09, 3.83, 6.96], [-4.18, 10.19, 7.57], [-0.0, 2.55, 7.49], [-6.26, 5.1, 9.11], [-6.26, 7.64, 9.12], [-0.0, 1.28, 9.81], [-0.0, 3.81, 9.81], [-6.26, 6.37, 11.29], [2.09, 3.82, 11.29], [0.0, 0.0, 12.02], [-0.0, 2.55, 12.04], [-6.26, 5.1, 13.49], [2.09, 2.55, 13.5], [0.01, 1.28, 14.25], [-0.0, 3.82, 14.25], [-6.26, 6.35, 15.72], [2.08, 3.81, 15.69], [0.01, 0.01, 16.48], [0.0, 2.55, 16.5], [-6.37, 4.93, 18.0], [1.96, 2.4, 17.95], [-0.09, 1.16, 18.85], [0.1, 3.94, 18.84], [2.09, 6.36, 6.97], [-2.09, 3.83, 6.96], [-0.0, 5.09, 7.57], [-4.18, 2.55, 7.49], [2.09, 5.1, 9.11], [-2.09, 2.55, 9.12], [-0.0, 6.38, 9.81], [-4.18, 3.81, 9.81], [-2.09, 1.28, 11.29], [-2.09, 3.82, 11.29], [-0.0, 5.1, 12.02], [0.0, 7.64, 12.04], [2.09, 5.1, 13.49], [-2.09, 2.55, 13.5], [-0.0, 6.35, 14.25], [-4.18, 3.8, 14.22], [-2.08, 1.29, 15.69], [-2.09, 3.84, 15.72], [-0.0, 5.08, 16.48], [-0.01, 7.58, 16.44], [2.09, 5.1, 17.84], [-1.95, 2.69, 17.94], [0.27, 6.55, 18.76], [-4.11, 3.89, 18.35], [-5.66, 5.45, 31.26], [-3.87, 6.55, 31.44], [-3.88, 6.55, 29.27], [-5.66, 5.45, 29.29], [-5.67, 5.46, 27.19], [-3.87, 6.55, 27.17], [-3.88, 6.55, 25.08], [-5.67, 5.45, 25.1], [-5.67, 5.47, 23.0], [-3.88, 6.55, 22.97], [-3.87, 6.55, 20.93], [-5.65, 5.47, 20.94], [-0.3, 1.08, 31.26], [1.49, 2.18, 31.44], [1.49, 2.18, 29.27], [-0.3, 1.08, 29.29], [-0.3, 1.09, 27.19], [1.49, 2.18, 27.17], [1.49, 2.18, 25.06], [-0.3, 1.09, 25.07], [-0.3, 1.1, 22.95], [1.5, 2.19, 22.93], [1.55, 2.18, 20.86], [-0.28, 1.1, 20.87], [0.9, 6.91, 31.26], [-1.49, 2.91, 31.44], [-1.49, 2.9, 29.27], [0.9, 6.91, 29.29], [0.9, 6.91, 27.19], [-1.49, 2.91, 27.17], [-1.49, 2.9, 25.06], [0.9, 6.9, 25.08], [0.89, 6.89, 22.95], [-1.5, 2.89, 22.93], [-1.55, 2.91, 20.85], [0.86, 6.88, 20.85], [-2.08, 7.64, 31.26], [-4.47, 3.63, 31.44], [-4.47, 3.63, 29.27], [-2.08, 7.64, 29.29], [-2.09, 7.64, 27.19], [-4.47, 3.63, 27.17], [-4.47, 3.63, 25.07], [-2.09, 7.64, 25.09], [-2.09, 7.64, 23.01], [-4.47, 3.63, 22.97], [-4.48, 3.63, 20.93], [-2.09, 7.64, 20.95], [-5.07, 8.36, 31.26], [-3.28, 9.46, 31.44], [-3.28, 9.46, 29.27], [-5.07, 8.36, 29.29], [-5.07, 8.37, 27.19], [-3.28, 9.46, 27.17], [-3.28, 9.47, 25.07], [-5.07, 8.37, 25.08], [-5.07, 8.39, 22.95], [-3.28, 9.47, 22.97], [-3.21, 9.5, 20.94], [-5.03, 8.39, 20.85], [0.3, 4.0, 31.26], [2.09, 5.09, 31.44], [2.09, 5.09, 29.27], [0.3, 4.0, 29.29], [0.3, 4.0, 27.19], [2.09, 5.09, 27.17], [2.09, 5.09, 25.06], [0.3, 3.99, 25.07], [0.3, 3.99, 22.95], [2.09, 5.09, 22.91], [2.09, 5.09, 20.81], [0.28, 3.98, 20.87], [-2.68, 4.72, 31.26], [-0.89, 5.82, 31.44], [-0.89, 5.82, 29.27], [-2.68, 4.72, 29.29], [-2.68, 4.73, 27.19], [-0.89, 5.82, 27.17], [-0.89, 5.81, 25.07], [-2.68, 4.72, 25.1], [-2.68, 4.71, 23.0], [-0.9, 5.81, 22.97], [-0.97, 5.78, 20.93], [-2.71, 4.71, 20.93]], "relaxed_positions_A": [[-2.09, 6.36, 6.97], [-6.26, 3.83, 6.96], [-4.18, 5.09, 7.57], [-4.18, 7.64, 7.49], [-2.09, 5.1, 9.11], [-2.09, 7.64, 9.12], [-4.18, 6.38, 9.81], [-4.18, 8.91, 9.81], [-2.09, 6.37, 11.29], [-2.09, 8.92, 11.29], [-4.18, 5.1, 12.02], [-4.18, 7.64, 12.04], [-2.09, 5.1, 13.49], [-2.09, 7.64, 13.5], [-4.18, 6.39, 14.25], [-4.18, 8.95, 14.27], [-2.1, 6.38, 15.72], [-2.08, 8.91, 15.72], [-4.18, 5.09, 16.32], [-4.16, 7.72, 16.47], [-1.98, 5.26, 18.04], [-2.09, 7.64, 18.93], [-4.23, 6.31, 18.4], [-4.43, 8.73, 18.8], [-6.26, 6.36, 6.97], [2.09, 3.83, 6.96], [-4.18, 10.19, 7.57], [-0.0, 2.55, 7.49], [-6.26, 5.1, 9.11], [-6.26, 7.64, 9.12], [0.0, 1.28, 9.81], [-0.0, 3.81, 9.81], [-6.26, 6.37, 11.29], [2.09, 3.82, 11.29], [0.0, 0.0, 12.02], [0.0, 2.55, 12.04], [-6.26, 5.1, 13.49], [2.09, 2.55, 13.5], [0.01, 1.28, 14.26], [-0.01, 3.82, 14.26], [-6.26, 6.35, 15.74], [2.07, 3.81, 15.71], [0.01, 0.02, 16.51], [0.0, 2.55, 16.52], [-6.36, 4.93, 18.05], [1.95, 2.4, 17.99], [-0.1, 1.16, 18.89], [0.1, 3.93, 18.89], [2.09, 6.36, 6.97], [-2.09, 3.83, 6.96], [0.0, 5.09, 7.57], [-4.18, 2.55, 7.49], [2.09, 5.1, 9.11], [-2.09, 2.55, 9.12], [0.0, 6.38, 9.81], [-4.18, 3.81, 9.81], [-2.09, 1.28, 11.29], [-2.09, 3.82, 11.29], [0.0, 5.1, 12.02], [0.0, 7.64, 12.04], [2.09, 5.1, 13.49], [-2.09, 2.55, 13.5], [0.0, 6.33, 14.28], [-4.17, 3.8, 14.25], [-2.07, 1.29, 15.71], [-2.09, 3.84, 15.74], [-0.01, 5.07, 16.51], [-0.01, 7.57, 16.47], [2.09, 5.09, 17.86], [-1.95, 2.7, 17.99], [0.26, 6.56, 18.81], [-4.12, 3.88, 18.4], [-5.66, 5.45, 31.31], [-3.87, 6.55, 31.48], [-3.88, 6.55, 29.31], [-5.66, 5.45, 29.33], [-5.67, 5.46, 27.24], [-3.88, 6.55, 27.21], [-3.88, 6.55, 25.12], [-5.67, 5.46, 25.14], [-5.66, 5.48, 23.04], [-3.88, 6.55, 23.01], [-3.86, 6.54, 20.95], [-5.65, 5.47, 20.98], [-0.3, 1.09, 31.31], [1.49, 2.18, 31.48], [1.49, 2.18, 29.31], [-0.3, 1.09, 29.33], [-0.3, 1.09, 27.24], [1.49, 2.18, 27.21], [1.49, 2.19, 25.1], [-0.3, 1.09, 25.12], [-0.3, 1.11, 22.99], [1.5, 2.19, 22.96], [1.56, 2.17, 20.87], [-0.29, 1.1, 20.91], [0.9, 6.91, 31.31], [-1.49, 2.91, 31.48], [-1.49, 2.91, 29.31], [0.9, 6.91, 29.33], [0.89, 6.91, 27.24], [-1.49, 2.91, 27.21], [-1.49, 2.9, 25.1], [0.9, 6.91, 25.13], [0.91, 6.89, 23.01], [-1.5, 2.9, 22.96], [-1.56, 2.91, 20.87], [0.86, 6.88, 20.91], [-2.09, 7.64, 31.31], [-4.47, 3.64, 31.48], [-4.47, 3.63, 29.31], [-2.09, 7.64, 29.33], [-2.09, 7.64, 27.24], [-4.47, 3.64, 27.21], [-4.47, 3.63, 25.12], [-2.09, 7.64, 25.14], [-2.09, 7.64, 23.04], [-4.47, 3.63, 23.01], [-4.49, 3.64, 20.95], [-2.09, 7.64, 21.0], [-5.07, 8.37, 31.31], [-3.28, 9.46, 31.48], [-3.28, 9.46, 29.31], [-5.07, 8.37, 29.33], [-5.07, 8.37, 27.24], [-3.28, 9.46, 27.21], [-3.29, 9.47, 25.11], [-5.07, 8.37, 25.13], [-5.08, 8.39, 23.01], [-3.28, 9.47, 23.01], [-3.22, 9.48, 20.98], [-5.03, 8.4, 20.91], [0.3, 4.0, 31.31], [2.09, 5.09, 31.48], [2.09, 5.09, 29.31], [0.3, 4.0, 29.33], [0.3, 4.0, 27.24], [2.09, 5.09, 27.21], [2.09, 5.09, 25.11], [0.3, 4.0, 25.12], [0.3, 3.98, 22.99], [2.09, 5.09, 22.95], [2.09, 5.09, 20.84], [0.29, 3.98, 20.91], [-2.68, 4.73, 31.31], [-0.89, 5.82, 31.48], [-0.89, 5.82, 29.31], [-2.68, 4.73, 29.33], [-2.68, 4.73, 27.24], [-0.89, 5.82, 27.21], [-0.89, 5.81, 25.11], [-2.68, 4.73, 25.14], [-2.69, 4.7, 23.04], [-0.9, 5.81, 23.01], [-0.96, 5.8, 20.98], [-2.7, 4.72, 20.98]], "largest_force_eV_per_A": 0.032}, "run_times": ["structure search with the learned potential PET-MAD and D3 (156 atoms): 259 s on 16 vCPUs (AMD EPYC).", "r²SCAN+rVV10 relaxation of a slab in our DFT code, 5 runs (72 to 156 atoms): 55 to 631 s each on 16 vCPUs (AMD EPYC).", "r²SCAN+rVV10 single point of a slab in our DFT code, 5 runs (72 to 156 atoms): 85 to 481 s each on 16 vCPUs (AMD EPYC, Intel Xeon)."]}